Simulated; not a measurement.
{"formula": "Tl2Cd3PuF12", "space_group": "R-3m", "property": "Bader charges", "method": {"name": "r²SCAN+U (U = 1 eV on Pu), with Bader's analysis of the density", "program": "our DFT code", "known_error": "In our tests on over 100 crystals, our DFT code's and VASP's mean charges of an element differed by 0.01 e in the median, and by about 0.3 e at most, in perchlorates, where our DFT code's match a calculation with all the electrons."}, "notes": ["A Bader charge is not an oxidation state: in a salt it's usually smaller, and in an alloy it also counts how the atoms share the space.", "Our own script averages the atoms' charges, and gives any maximum of the density on a bond between two like atoms of a non-metal or metalloid to those atoms.", "The values leave out spin–orbit coupling.", "The remaining notes are on the crystal's structure and ground state.", "r²SCAN+U can choose the wrong magnetic order, or give one to a crystal that really has none."], "caution": "The crystal's structure or ground state is in some doubt; see the notes after the results.", "structure": {"cell": {"a": 7.759, "c": 21.523}, "sites": [["Tl", "6c", 0, 0, 0.4231], ["Cd", "9d", 0.5, 0, 0.5], ["Pu", "3a", 0, 0, 0], ["F", "18h", 0.1248, 0.8752, 0.937], ["F", "18h", 0.1468, 0.8532, 0.1924]], "relaxed_in": "r²SCAN+U (U = 1 eV on Pu)", "starting_structure": "a calculated one from the Alexandria database"}, "values": {"mean_charges_e": {"Tl": 0.89, "Cd": 1.51, "Pu": 2.75, "F": -0.75}, "mean_basin_volumes_Å3": {"Tl": 35.4, "Cd": 14.8, "Pu": 16.7, "F": 16.7}}, "ground_state": {"method": "r²SCAN+U", "program": "our DFT code", "energy_above_hull_meV_per_atom": 119, "magnetic_order": "ferromagnetic", "kind_of_order_is_decided_in_this_method": false}, "notes_on_the_results": {"notes": ["The basins leave out 11% of the cell, where the density is under 0.001 electrons per bohr³.", "The remaining notes are on the crystal's structure and ground state.", "The ground state's moments on plutonium are the spins alone, without the orbital moments that spin–orbit coupling brings. The real moments on plutonium, and their order, may be quite different, or they may vanish.", "The magnetic order is undecided, since the lowest states are too close to rank with confidence. The spins lie 7.8 Å or more apart and hardly couple, so they would be paramagnetic at all but the lowest temperatures."]}, "run_times": {"this_property": ["Our DFT code, r²SCAN+U single point with Bader charges (18 atoms, 128 k-points, spin-polarised): 15 s on 16 vCPUs (AMD EPYC)."]}}